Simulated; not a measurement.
{"formula": "GdAuO3", "space_group": "Pbcm", "property": "relaxed structure and formation energy", "method": {"name": "r²SCAN", "program": "our DFT code", "known_error": "On oxides and halides in our tests, it missed measured formation enthalpies by 0.07 eV per atom and volumes by 1% on average. Its competing phases and elements may have used any of our builds. Put on one zero, their energies agreed within 0.13 meV per atom in nine of ten, but about one magnetic run in fifty ended in another state."}, "notes": ["A learned potential took the relaxation's first steps, and DFT finished it. No distortion of lower symmetry was looked for, except any that an order of spins or orbitals brings, so the crystal may be unstable against one.", "The values with spin–orbit coupling rest on a further run, with no atom moved and the spins started along c. All the others leave it out. In our tests on six compounds, our DFT code and VASP differed by 0.01 eV per atom on average in the coupling's effect on the formation energy.", "The hull is built from a list of measured and predicted phases of these elements, in the same method. Most of those were relaxed by a learned potential and then loosely by DFT, which in a few left the potential's cell as it was.", "In our tests the cohesive energies of 22 transition metals missed by 0.4 eV per atom on average, and a compound carries its elements' errors in proportion.", "A label such as O1 counts that element's sites, in the structure's order.", "The formation energy is relative to ferromagnetic hcp Gd, fcc Au and O₂ molecules.", "Our list of phases has no other structure of this formula, so none was compared.", "Its gap is called direct or indirect in the zone of the magnetic cell, which is twice as large as the crystal's primitive cell and folds its bands.", "The gap in r²SCAN is typically 20 to 30% too narrow, by our tests.", "r²SCAN can choose the wrong magnetic order, or give one to a crystal that really has none."], "values": {"formation_energy_eV_per_atom": -2.036, "energy_above_hull_meV_per_atom": 0, "cohesive_energy_eV_per_atom": 5.23, "band_gap_eV": 2.4, "gap_is_direct": true, "least_direct_gap_eV": 2.4, "density_g_per_cm3": 9.7, "volume_Å3_per_atom": 13.77, "magnetic_order": "antiferromagnetic", "kind_of_order_is_decided_in_this_method": true, "net_moment_μB_per_formula_unit": 0.0, "formation_energy_with_spin_orbit_eV_per_atom": -2.054, "band_gap_with_spin_orbit_eV": 2.36, "dimensions_of_bonding": 3, "is_polar": false, "nearest_neighbours_Å": {"Au–O": 1.98, "Gd–O": 2.32}, "neighbours": {"Gd": "8 O at 2.32 to 2.62 Å [GdO₈ cube]", "Au": "4 O (2 at 1.98 and 2 at 2.00 Å) [AuO₄ square]", "O1": "2 Au at 2.00 Å (120° apart) and 2 Gd at 2.62 Å", "O2": "1 Au at 1.98 Å and 3 Gd (1 at 2.32, 1 at 2.42 and 1 at 2.45 Å)"}, "shortest_distances_of_other_pairs_Å": {"Gd–Au": 3.27, "Au–Au": 3.47, "Gd–Gd": 3.86}, "lowest_mixture_of_other_formulas": [{"formula": "Gd4Au2O9", "space_group": "Pbcn", "share_of_atoms": 0.75, "formation_energy_eV_per_atom": -2.614, "structure_is_from": "the Materials Project"}, {"formula": "Au2O3", "space_group": "Fdd2", "share_of_atoms": 0.25, "formation_energy_eV_per_atom": -0.144, "structure_is_from": "the Materials Project"}], "energy_above_that_mixture_meV_per_atom": -40}, "structure": {"cell": {"a": 3.857, "b": 12.796, "c": 5.58}, "sites": [["Gd", "4d", 0.236, 0.0781, 0.25], ["Au", "4d", 0.4404, 0.8303, 0.25], ["O", "4c", 0.3013, 0.25, 0], ["O", "8e", 0.244, 0.5767, 0.5015]], "relaxed_in": "r²SCAN", "before_relaxation": {"source": "a guess, made by putting other elements into another crystal's structure, and relaxing or resizing it with learned potentials", "space_group": "Pbcm", "cell": {"a": 3.887, "b": 12.783, "c": 5.562}, "sites": [["Gd", "4d", 0.2353, 0.078, 0.25], ["Au", "4d", 0.4404, 0.8306, 0.25], ["O", "4c", 0.3008, 0.25, 0], ["O", "8e", 0.2437, 0.5762, 0.5003]]}}, "notes_on_the_results": {"notes": ["Through its 8 O, Gd shares edges with 6 Gd and 4 Au, and corners with 2 Gd and 2 Au. Through its 4 O, Au shares edges with 4 Gd, and corners with 2 Gd and 2 Au (Au–O–Au 120°).", "The relaxed crystal is itself among the listed phases, one built by analogy with a form of LaAuO₃."]}, "run_times": {"relaxation_and_ground_state": ["The learned potential PET-OMat, first guess at the structure, which DFT may not use (20 atoms): 8 s on 4 vCPUs (AMD EPYC).", "Our DFT code, r²SCAN single point, 12 runs (spin-polarised): from 30 s (20 atoms, 32 k-points, light settings) to 82 s (40 atoms, 16 k-points, light settings) on 4 vCPUs (Intel Xeon), summing to 10 min.", "Our DFT code, r²SCAN single point, 12 runs (spin-polarised): from 9 s (40 atoms, 16 k-points, light settings) to 2.2 min (40 atoms, 96 k-points) on 16 vCPUs, summing to 7.0 min.", "Our DFT code, r²SCAN relaxation (20 atoms, 32 k-points, spin-polarised, 6 steps): 13 s on 16 vCPUs (Intel Xeon).", "Our DFT code, r²SCAN single point with band energies, 3 runs (40 atoms, spin-polarised): from 31 s (12 k-points, bands at 14 k-points) to 2.0 min (96 k-points, bands at 59 k-points) on 16 vCPUs, summing to 3.6 min.", "Our DFT code, r²SCAN+SOC single point with band energies (40 atoms, 12 k-points, bands at 14 k-points): 2.0 min on 16 vCPUs (Intel Xeon).", "Together these used 4.1 vCPU-hours."]}}